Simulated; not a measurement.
{"formula": "FeRuSi2", "space_group": "P4/mmm", "property": "Mössbauer parameters", "of": {"nucleus": "99Ru"}, "method": {"name": "r²SCAN", "program": "dft", "known_error": "In our tests its isomer shifts missed 11 measured ones by 0.06 mm/s on average, of a range of 1.9."}, "notes": ["The parameters are for atoms at rest. Velocities are for the γ ray of 89.4 keV. The coupling is eQVzz, for the excited level's tabulated quadrupole moment Q of +231 mb (Stone, IAEA, INDC(NDS)-0833, 2021).", "The hyperfine field rests on the calculated magnetic order, leaves out its orbital and dipolar parts, which can be as large, and isn't given as a value. In our tests on two oxides, with parallel spins, it was 0.9 and 2.9 times the measured one.", "The isomer shift is against Ru metal, from the density at the nucleus by a straight line that is fitted to the measured shifts of 11 sites. Four of those are complex ions, which we calculated in salts of our own choice. We haven't compared this nucleus's calculated couplings with measured ones.", "The gradients are those of the magnetic state, whose order, uneven filling of the orbitals or slight distortion can give a site a gradient or an asymmetry that the structure's symmetry forbids.", "The remaining notes are on the crystal's structure and ground state.", "r²SCAN puts the magnetic metals Cr, Fe and Co too low in energy beside many of their compounds, so one that has been made can seem unstable, most of all where that element is among its competing phases.", "r²SCAN can give a metal moments that are too large, or that the real one lacks, and can choose the wrong order."], "caution": "The crystal's structure or ground state is in some doubt; see the notes after the results.", "structure": {"cell": {"a": 2.839, "c": 5.633}, "sites": [["Fe", "1a", 0, 0, 0], ["Ru", "1b", 0, 0, 0.5], ["Si", "2h", 0.5, 0.5, 0.2353]], "relaxed_in": "r²SCAN", "starting_structure": "a calculated one from the Alexandria database"}, "values": {"sites": {"Ru": {"isomer_shift_mm_per_s": -0.4, "quadrupole_coupling_mm_per_s": -0.21, "Vzz_1e21_V_per_m2": -2.67, "asymmetry": 0.65, "Vzz_axis": "at right angles to c", "contact_hyperfine_field_T": null}}}, "ground_state": {"method": "r²SCAN", "program": "dft", "energy_above_hull_meV_per_atom": 60, "magnetic_order": "antiferromagnetic"}, "notes_on_the_results": {"notes": ["At Ru the calculation gives a contact hyperfine field of size 4.0 T.", "By Löwdin's projections, Ru's d orbitals hold 7.62 electrons, and dxy + dx²−y² − (dxz + dyz)/2 − dz² is −0.04, with z along the axis of Vzz. These counts move charge from anions to cations, so they compare only between sites with like neighbours, and to about 0.03 electron. A positive imbalance makes Vzz more positive, but uneven p orbitals, which aren't counted, often outweigh it.", "The remaining notes are on the crystal's structure and ground state.", "In its magnetic order, a distortion strains the crystal by up to 0.5%, which is averaged out in the structure that is given."]}, "run_times": {"this_property": ["r²SCAN single point with electric field gradients, 2 runs (8 atoms, spin-polarised): 35 s (1,920 k-points) and 78 s (4,320 k-points) on 16 vCPUs (AMD EPYC).", "r²SCAN single point (8 atoms, 980 k-points, spin-polarised): 34 s on 16 vCPUs (AMD EPYC).", "Together these used 39 vCPU-minutes."]}}